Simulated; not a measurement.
{"material": "amorphous Si₅₂Mg₄₈ oxide", "family": "silicate glasses and oxynitrides", "design": {"base": "Si", "second": "Mg", "second_percent": 48, "third": null, "third_percent": 0, "fourth": null, "fourth_percent": 0, "nitrogen": 0}, "nominal_atomic_percent": {"Mg": 19.05, "O": 60.32, "Si": 20.63}, "method": "One cell of this glass, which learned potentials quenched from the melt and DFT then relaxed. One cell's values scatter about the glass's. Springs kept the hot anions from pairing. So fast a quench leaves more disorder than a real glass has, and the composition may really crystallise or unmix. VASP then calculated the cells in r²SCAN+rVV10 at one k-point, without spin. A cell counts as relaxed if no force is over 0.15 eV/Å. A learned potential proposes how the ions follow a strain or a field, and directions in which it slides are pinned. That can leave one cell's modulus a fifth too high. The moduli are Voigt's averages, an upper bound. Neighbours are counted within 1.32 times the cation's usual distance to its three nearest anions, and their means are over the cations. The mean bond length averages each kind of bond's median. The formation energy is from the elements' crystals and molecules, whose runs had their own cutoff and k-meshes, with no correction. The electrons' responses are plain r²SCAN's. The spectrum is of independent electrons on a finer mesh, with the empty bands raised by HSE06's shift. Tauc's line is fitted where α is 30,000 to 200,000 per cm, and no gap is given where it ends well below the cells' lowest transitions. The index is at 633 nm, from ε∞ in a finite field, with that spectrum's dispersion.", "check_against_measurements": {"summary": "Against measurements on dense films and bulk glasses of oxides and oxynitrides, this method's mean error, and its root-mean-square error in a change, were: density 1% low and 5% (45 cases); Young's modulus 18% low and 21% (29 cases); index 1% high and 3% (34 cases); dielectric constant κ 3% low and 37% (76 cases); Tauc gap 13% low and 23% (31 cases, and 1 with no value). Over amorphous materials of all sorts, they were 1% high and 2% for 50 bond lengths, and 1% high and 13% for 53 coordination numbers. No formation energy or thermal conductivity was compared.", "properties": {"density": {"bar": "met", "least_change_taken_as_resolved": "12%"}, "Young's modulus": {"bar": "missed, with an error in a change of 21% (23% among films), against a bar of 11% and 64% for predicting no change", "least_change_taken_as_resolved": "26%"}, "refractive index": {"bar": "missed, with an error in a change of 4.1% among films, against a bar of 3.5% and 19% for predicting no change", "least_change_taken_as_resolved": "7%"}, "dielectric constant κ": {"bar": "missed, with an error in a change of 37% (45% among films), against a bar of 15% and 90% for predicting no change", "least_change_taken_as_resolved": "57%"}, "Tauc gap": {"bar": "missed, with an error in a change of 23%, against a bar of 9% and 39% for predicting no change", "least_change_taken_as_resolved": "26%"}, "mean bond length": {"bar": "missed, with an error in a change of 2.7% among films, against a bar of 2% and 22% for predicting no change", "least_change_taken_as_resolved": "4%"}, "mean coordination number": {"bar": "missed, with an error in a change of 13% (15% among films), against a bar of 10% and 69% for predicting no change", "least_change_taken_as_resolved": "17%"}}}, "atoms_in_the_cell": {"Mg": 19, "O": 59, "Si": 20}, "density_g_per_cm3": 2.861, "youngs_modulus_gpa": 93.366, "mean_coordination": 4.487, "mean_bond_length_angstrom": 1.852, "formation_energy_ev_per_atom": -2.998, "static_dielectric_constant": 7.874, "refractive_index": 1.607, "tauc_gap_ev": 5.779, "bulk_modulus_gpa": 61.585, "shear_modulus_gpa": 37.426, "electronic_dielectric_constant": 2.546, "hse06_gap_between_levels_at_gamma_ev": 5.516, "failures": [], "structure_from_the_learned_potential": {"cubic_cell_side_angstrom": 10.501, "positions_angstrom": {"Mg": [[6.1, 2.495, 4.822], [9.077, 2.951, 2.63], [9.169, 5.888, 0.071], [9.292, 6.058, 7.126], [1.83, 3.214, 8.203], [4.181, 1.303, 10.346], [3.514, 8.107, 9.385], [1.737, 9.688, 0.849], [0.712, 0.439, 8.865], [3.313, 3.96, 5.603], [4.15, 0.333, 4.73], [4.19, 6.257, 1.347], [1.507, 9.718, 3.612], [1.699, 8.625, 6.507], [6.554, 1.163, 1.682], [7.37, 7.674, 2.248], [1.259, 3.399, 3.872], [1.767, 5.454, 0.044], [6.457, 6.476, 8.771]], "O": [[8.041, 2.705, 4.387], [7.346, 5.973, 6.907], [2.655, 4.771, 7.375], [3.417, 2.208, 8.646], [8.222, 9.117, 1.0], [3.603, 8.907, 5.035], [8.664, 9.003, 3.363], [9.56, 4.859, 8.787], [2.009, 5.176, 4.622], [5.392, 2.056, 2.983], [1.657, 0.967, 0.048], [4.56, 1.717, 6.128], [6.447, 4.665, 9.906], [5.19, 10.375, 0.993], [8.49, 0.964, 2.091], [6.154, 9.529, 6.858], [3.28, 2.4, 1.27], [6.244, 6.376, 1.303], [2.447, 5.364, 1.834], [2.157, 0.711, 4.61], [5.635, 6.999, 5.1], [5.001, 4.322, 1.752], [5.363, 8.561, 2.965], [8.361, 9.106, 5.826], [7.366, 9.942, 9.169], [5.419, 8.219, 9.013], [9.265, 6.828, 4.704], [0.082, 2.249, 8.435], [1.775, 2.726, 6.17], [9.854, 9.281, 9.455], [3.604, 6.855, 3.383], [0.827, 6.911, 3.091], [1.469, 3.608, 10.239], [4.92, 0.349, 8.601], [0.218, 9.828, 2.04], [4.998, 5.897, 7.501], [10.072, 4.52, 3.498], [1.347, 0.098, 7.044], [7.888, 1.086, 6.437], [7.796, 4.023, 1.53], [9.023, 3.438, 6.742], [0.151, 7.543, 7.616], [3.279, 3.248, 3.726], [5.455, 4.364, 5.428], [3.416, 6.068, 9.616], [3.747, 8.128, 0.821], [0.41, 8.89, 4.974], [8.094, 7.311, 9.589], [8.96, 6.489, 2.038], [3.021, 9.901, 2.41], [5.896, 2.805, 8.024], [8.176, 2.693, 9.256], [1.735, 8.978, 9.462], [6.269, 0.195, 4.589], [5.96, 2.193, 0.1], [0.67, 2.536, 2.114], [0.401, 6.833, 10.236], [2.941, 7.495, 7.533], [10.246, 1.507, 5.24]], "Si": [[5.94, 5.726, 6.133], [4.367, 9.265, 1.789], [5.957, 9.596, 8.435], [6.469, 4.776, 1.12], [8.832, 2.199, 5.679], [1.631, 2.423, 0.828], [7.17, 10.239, 5.821], [3.42, 6.018, 7.956], [9.379, 3.299, 8.356], [6.626, 3.051, 9.443], [8.329, 8.878, 9.88], [9.889, 6.092, 3.302], [4.538, 7.856, 4.28], [1.283, 1.224, 5.861], [2.186, 6.017, 3.294], [4.647, 1.789, 7.723], [9.386, 8.481, 4.771], [4.212, 3.03, 2.475], [9.135, 10.002, 2.118], [0.441, 8.009, 9.129]]}}, "structure_relaxed_by_dft": {"cubic_cell_side_angstrom": 10.453, "positions_angstrom": {"Mg": [[6.069, 2.475, 4.799], [9.047, 2.946, 2.609], [9.139, 5.85, 0.081], [9.282, 6.012, 7.073], [1.79, 3.194, 8.164], [4.133, 1.284, 10.299], [3.509, 8.084, 9.336], [1.76, 9.595, 0.851], [0.747, 0.407, 8.834], [3.306, 3.933, 5.594], [4.102, 0.357, 4.641], [4.155, 6.233, 1.303], [1.495, 9.681, 3.586], [1.744, 8.586, 6.451], [6.522, 1.157, 1.672], [7.321, 7.662, 2.246], [1.253, 3.382, 3.898], [1.757, 5.414, 0.041], [6.455, 6.444, 8.736]], "O": [[7.998, 2.7, 4.348], [7.342, 5.942, 6.881], [2.658, 4.728, 7.365], [3.365, 2.183, 8.6], [8.179, 9.09, 0.994], [3.577, 8.87, 5.018], [8.622, 8.983, 3.364], [9.545, 4.825, 8.749], [2.002, 5.176, 4.64], [5.348, 2.033, 2.971], [1.683, 0.936, 0.066], [4.514, 1.709, 6.077], [6.41, 4.655, 9.852], [5.188, 10.311, 0.957], [8.458, 0.98, 2.075], [6.082, 9.462, 6.813], [3.264, 2.412, 1.258], [6.205, 6.378, 1.282], [2.431, 5.327, 1.832], [2.127, 0.73, 4.569], [5.633, 6.969, 5.081], [4.988, 4.322, 1.764], [5.354, 8.516, 2.944], [8.321, 9.078, 5.833], [7.347, 9.909, 9.095], [5.413, 8.17, 9.005], [9.229, 6.803, 4.706], [0.074, 2.198, 8.398], [1.712, 2.736, 6.117], [9.824, 9.241, 9.402], [3.602, 6.826, 3.362], [0.833, 6.902, 3.081], [1.426, 3.578, 10.196], [4.88, 0.34, 8.561], [0.229, 9.774, 2.018], [4.999, 5.857, 7.476], [10.042, 4.506, 3.487], [1.378, 0.091, 7.013], [7.775, 1.102, 6.404], [7.789, 4.035, 1.5], [8.98, 3.416, 6.711], [0.162, 7.491, 7.558], [3.256, 3.254, 3.721], [5.445, 4.336, 5.395], [3.424, 6.034, 9.601], [3.662, 8.118, 0.829], [0.417, 8.869, 4.961], [8.076, 7.273, 9.543], [8.913, 6.484, 2.037], [3.045, 9.903, 2.436], [5.843, 2.8, 7.978], [8.124, 2.67, 9.218], [1.743, 8.944, 9.391], [6.216, 0.167, 4.535], [5.903, 2.195, 0.109], [0.66, 2.513, 2.127], [0.416, 6.805, 10.193], [2.95, 7.45, 7.504], [10.156, 1.44, 5.235]], "Si": [[5.939, 5.693, 6.108], [4.358, 9.231, 1.784], [5.927, 9.546, 8.396], [6.445, 4.776, 1.111], [8.765, 2.182, 5.651], [1.618, 2.399, 0.837], [7.102, 10.181, 5.786], [3.427, 5.976, 7.939], [9.335, 3.265, 8.325], [6.576, 3.04, 9.397], [8.299, 8.844, 9.827], [9.846, 6.08, 3.295], [4.53, 7.823, 4.268], [1.257, 1.211, 5.833], [2.183, 5.992, 3.292], [4.601, 1.774, 7.675], [9.344, 8.459, 4.773], [4.187, 3.032, 2.467], [9.099, 9.965, 2.108], [0.452, 7.966, 9.069]]}}, "run_times": ["melt and quench on the learned potential PET-MAD-S 1.6 (with VASP's single points, to correct its pressure), 6 runs (98 to 101 atoms): 5,096 to 6,562 s each on 4 vCPUs (AMD EPYC).", "r²SCAN+rVV10 relaxation in VASP, 6 runs (98 to 101 atoms): 242 to 387 s each on 16 vCPUs (AMD EPYC, Intel Xeon).", "r²SCAN response to a field in VASP, 4 runs (98 to 101 atoms): 448 to 1,025 s each on 16 vCPUs (AMD EPYC, Intel Xeon).", "r²SCAN+rVV10 force constants in VASP, 4 runs (98 to 101 atoms): 488 to 610 s each on 16 vCPUs (AMD EPYC).", "r²SCAN+rVV10 elastic constants in VASP, 6 runs (98 to 101 atoms): 604 to 2,092 s each on 16 vCPUs (AMD EPYC, Intel Xeon).", "HSE06 levels in VASP, 4 runs (98 to 101 atoms): 79 to 141 s each on 16 vCPUs (AMD EPYC, Intel Xeon).", "r²SCAN optical spectrum in VASP, 4 runs (98 to 101 atoms): 276 to 637 s each on 16 vCPUs (AMD EPYC, Intel Xeon).", "r²SCAN response to a field in VASP (again, by damped steps, as the Born charges had missed their sum rule) (101 atoms): 1,503 s on 16 vCPUs (AMD EPYC)."]}